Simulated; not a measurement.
{"material": "amorphous Ga₂O₃ on GaN", "family": "amorphous insulators on GaN and silicon carbide", "design": {"channel": "GaN", "host": "Ga", "guest": null, "share": 0.1, "nitrogen": 0}, "what": "one periodic stack of amorphous Ga₂O₃ and GaN(0001), with two interfaces", "formula": "Ga172H18N120O87", "method": "Quenched from the melt with the learned potential PET-MAD, and partly relaxed in r²SCAN with the channel's inner planes held. The barriers use this stack's line-up, HSE06 edges for the channel, and dielectric-dependent PBE0 edges for the vibrating glass. The channel is two mirrored halves, whose backs are capped with hydrogen and face each other across a gap.", "check_against_measurements": {"summary": "Barriers for holes were compared with 18 photoemission values from three groups, mostly of simple oxides on GaN. A change of insulator within one group's values was 0.63 eV off, against 1.03 eV for predicting no change, but among the metal oxides alone it was hardly better than predicting no change. Barriers for electrons failed the same check (1.6 eV off, no better than no change), and oxynitrides, the interface's own dipole and the other properties are unchecked.", "properties": {"barrier for holes": {"bar": "missed, with an error in a change of 0.63 eV, where 0.5 was allowed and predicting no change gives 1.03", "least_change_taken_as_resolved": "0.65 eV"}}, "failed": {"barrier for electrons": "an error in a change of 1.63 eV, against a bar of 0.50 and 1.60 for predicting no change"}}, "caveats": ["The hybrid's gaps of these glasses can miss those of real films by about 2 eV either way. Silica's is 9.9 eV against a measured 8.9 (Afanas'ev and Stesmans, 2000), and MgO's barriers on GaN are 2.3 eV for holes and 0.1 for electrons, against a measured 1.2 and 2.8 (Supardan and colleagues, 2019)."], "caution": "Some of these results are doubtful; see the notes after them.", "against_photoemission": "In this design's mean, the insulator's conduction edge over the channel's valence edge is 0.14 eV below one group's measured value, and the barrier for holes is 0.17 eV below one group's measured value.", "quench_ps": 13.8, "barriers_ev": {"electrons": 0.244, "holes": 1.288}, "r2scan_gap_at_one_k_point_ev": 2.169, "largest_force_left_ev_angstrom": 0.068, "structure_from_learned_potential": {"lattice_angstrom": [[9.567, 5.524, 0.0], [-9.567, 5.524, 0.0], [0.0, 0.0, 46.94]], "sites_fractional": [["Ga", 0.0043, 0.5045, 0.5964], ["Ga", 0.1646, 0.8349, 0.5966], ["Ga", 0.0044, 0.0026, 0.5973], ["Ga", 0.1708, 0.342, 0.5975], ["Ga", 0.3404, 0.6732, 0.599], ["Ga", 0.3381, 0.1741, 0.6018], ["Ga", 0.4994, 0.5041, 0.5978], ["Ga", 0.6724, 0.8397, 0.5956], ["Ga", 0.5047, 0.0031, 0.598], ["Ga", 0.6694, 0.3325, 0.5987], ["Ga", 0.8292, 0.663, 0.5977], ["Ga", 0.8378, 0.1708, 0.5937], ["N", 0.1726, 0.6716, 0.5844], ["N", 0.3352, 0.0048, 0.5858], ["N", 0.1728, 0.1737, 0.5852], ["N", 0.3363, 0.5064, 0.5836], ["N", 0.5032, 0.8372, 0.5837], ["N", 0.5028, 0.3367, 0.586], ["N", 0.6662, 0.6674, 0.5834], ["N", 0.8404, 0.0048, 0.5825], ["N", 0.6676, 0.1681, 0.5831], ["N", 0.8345, 0.4994, 0.584], ["N", 0.9959, 0.8314, 0.5837], ["N", 0.0049, 0.3396, 0.5827], ["Ga", 0.1681, 0.6673, 0.5426], ["Ga", 0.334, 0.0016, 0.5434], ["Ga", 0.1682, 0.168, 0.5432], ["Ga", 0.3339, 0.5012, 0.5425], ["Ga", 0.5, 0.8336, 0.5424], ["Ga", 0.4999, 0.3333, 0.5435], ["Ga", 0.6665, 0.6663, 0.5423], ["Ga", 0.8345, 0.0001, 0.5416], ["Ga", 0.666, 0.1668, 0.542], ["Ga", 0.833, 0.4996, 0.5425], ["Ga", 0.9988, 0.8327, 0.5423], ["Ga", 0.0014, 0.3346, 0.5417], ["N", 0.0, 0.5, 0.5288], ["N", 0.1667, 0.8333, 0.5288], ["N", 0.0, 0.0, 0.5288], ["N", 0.1667, 0.3333, 0.5288], ["N", 0.3333, 0.6667, 0.5288], ["N", 0.3333, 0.1667, 0.5288], ["N", 0.5, 0.5, 0.5288], ["N", 0.6667, 0.8333, 0.5288], ["N", 0.5, 0.0, 0.5288], ["N", 0.6667, 0.3333, 0.5288], ["N", 0.8333, 0.6667, 0.5288], ["N", 0.8333, 0.1667, 0.5288], ["Ga", 0.0, 0.5, 0.4871], ["Ga", 0.1667, 0.8333, 0.4871], ["Ga", 0.0, 0.0, 0.4871], ["Ga", 0.1667, 0.3333, 0.4871], ["Ga", 0.3333, 0.6667, 0.4871], ["Ga", 0.3333, 0.1667, 0.4871], ["Ga", 0.5, 0.5, 0.4871], ["Ga", 0.6667, 0.8333, 0.4871], ["Ga", 0.5, 0.0, 0.4871], ["Ga", 0.6667, 0.3333, 0.4871], ["Ga", 0.8333, 0.6667, 0.4871], ["Ga", 0.8333, 0.1667, 0.4871], ["N", 0.1667, 0.6667, 0.4734], ["N", 0.3333, 1.0, 0.4734], ["N", 0.1667, 0.1667, 0.4734], ["N", 0.3333, 0.5, 0.4734], ["N", 0.5, 0.8333, 0.4734], ["N", 0.5, 0.3333, 0.4734], ["N", 0.6667, 0.6667, 0.4734], ["N", 0.8333, 1.0, 0.4734], ["N", 0.6667, 0.1667, 0.4734], ["N", 0.8333, 0.5, 0.4734], ["N", 0.0, 0.8333, 0.4734], ["N", 1.0, 0.3333, 0.4734], ["Ga", 0.1667, 0.6667, 0.4317], ["Ga", 0.3333, 1.0, 0.4317], ["Ga", 0.1667, 0.1667, 0.4317], ["Ga", 0.3333, 0.5, 0.4317], ["Ga", 0.5, 0.8333, 0.4317], ["Ga", 0.5, 0.3333, 0.4317], ["Ga", 0.6667, 0.6667, 0.4317], ["Ga", 0.8333, 1.0, 0.4317], ["Ga", 0.6667, 0.1667, 0.4317], ["Ga", 0.8333, 0.5, 0.4317], ["Ga", 0.0, 0.8333, 0.4317], ["Ga", 1.0, 0.3333, 0.4317], ["N", 0.0, 0.5, 0.4181], ["N", 0.1667, 0.8333, 0.4181], ["N", 0.0, 0.0, 0.4181], ["N", 0.1667, 0.3333, 0.4181], ["N", 0.3333, 0.6667, 0.4181], ["N", 0.3333, 0.1667, 0.4181], ["N", 0.5, 0.5, 0.4181], ["N", 0.6667, 0.8333, 0.4181], ["N", 0.5, 0.0, 0.4181], ["N", 0.6667, 0.3333, 0.4181], ["N", 0.8333, 0.6667, 0.4181], ["N", 0.8333, 0.1667, 0.4181], ["Ga", 0.0, 0.5, 0.3764], ["Ga", 0.1667, 0.8333, 0.3764], ["Ga", 0.0, 0.0, 0.3764], ["Ga", 0.1667, 0.3333, 0.3764], ["Ga", 0.3333, 0.6667, 0.3764], ["Ga", 0.3333, 0.1667, 0.3764], ["Ga", 0.5, 0.5, 0.3764], ["Ga", 0.6667, 0.8333, 0.3764], ["Ga", 0.5, 0.0, 0.3764], ["Ga", 0.6667, 0.3333, 0.3764], ["Ga", 0.8333, 0.6667, 0.3764], ["Ga", 0.8333, 0.1667, 0.3764], ["N", 0.1667, 0.6667, 0.3628], ["N", 0.3333, 1.0, 0.3628], ["N", 0.1667, 0.1667, 0.3628], ["N", 0.3333, 0.5, 0.3628], ["N", 0.5, 0.8333, 0.3628], ["N", 0.5, 0.3333, 0.3628], ["N", 0.6667, 0.6667, 0.3628], ["N", 0.8333, 1.0, 0.3628], ["N", 0.6667, 0.1667, 0.3628], ["N", 0.8333, 0.5, 0.3628], ["N", 0.0, 0.8333, 0.3628], ["N", 1.0, 0.3333, 0.3628], ["H", 0.3333, 1.0, 0.3411], ["H", 0.1667, 0.1667, 0.3411], ["H", 0.3333, 0.5, 0.3411], ["H", 0.5, 0.8333, 0.3411], ["H", 0.6667, 0.6667, 0.3411], ["H", 0.6667, 0.1667, 0.3411], ["H", 0.8333, 0.5, 0.3411], ["H", 0.0, 0.8333, 0.3411], ["H", 1.0, 0.3333, 0.3411], ["Ga", 0.0002, 0.4999, 0.0013], ["Ga", 0.1705, 0.8346, 0.9998], ["Ga", 0.9952, 0.9965, 0.9985], ["Ga", 0.1673, 0.3283, 0.9996], ["Ga", 0.3313, 0.6627, 0.002], ["Ga", 0.3321, 0.1614, 0.9981], ["Ga", 0.4947, 0.4933, 0.9995], ["Ga", 0.6591, 0.8252, 0.0002], ["Ga", 0.4995, 0.9981, 0.0025], ["Ga", 0.6679, 0.331, 0.0009], ["Ga", 0.8313, 0.6623, 0.0018], ["Ga", 0.8329, 0.163, 0.9998], ["N", 0.1667, 0.6668, 0.0143], ["N", 0.333, 0.9997, 0.0143], ["N", 0.1647, 0.1586, 0.0133], ["N", 0.3301, 0.4955, 0.0144], ["N", 0.4977, 0.8299, 0.0144], ["N", 0.4985, 0.3284, 0.0126], ["N", 0.6625, 0.6603, 0.014], ["N", 0.8276, 0.9939, 0.0134], ["N", 0.669, 0.1656, 0.0144], ["N", 0.8326, 0.4975, 0.0146], ["N", 0.0005, 0.8319, 0.0125], ["N", 0.9999, 0.3312, 0.0129], ["Ga", 0.1669, 0.6672, 0.0556], ["Ga", 0.3329, 0.0006, 0.0555], ["Ga", 0.1666, 0.1652, 0.0547], ["Ga", 0.3328, 0.4989, 0.0555], ["Ga", 0.5002, 0.8329, 0.0558], ["Ga", 0.4994, 0.3324, 0.0547], ["Ga", 0.6656, 0.6656, 0.0554], ["Ga", 0.8328, 0.9992, 0.055], ["Ga", 0.6678, 0.167, 0.0556], ["Ga", 0.8333, 0.4996, 0.0559], ["Ga", 0.0007, 0.834, 0.0548], ["Ga", 0.0004, 0.3329, 0.0549], ["N", 0.0, 0.5, 0.069], ["N", 0.1667, 0.8333, 0.069], ["N", 0.0, 0.0, 0.069], ["N", 0.1667, 0.3333, 0.069], ["N", 0.3333, 0.6667, 0.069], ["N", 0.3333, 0.1667, 0.069], ["N", 0.5, 0.5, 0.069], ["N", 0.6667, 0.8333, 0.069], ["N", 0.5, 0.0, 0.069], ["N", 0.6667, 0.3333, 0.069], ["N", 0.8333, 0.6667, 0.069], ["N", 0.8333, 0.1667, 0.069], ["Ga", 0.0, 0.5, 0.1107], ["Ga", 0.1667, 0.8333, 0.1107], ["Ga", 0.0, 0.0, 0.1107], ["Ga", 0.1667, 0.3333, 0.1107], ["Ga", 0.3333, 0.6667, 0.1107], ["Ga", 0.3333, 0.1667, 0.1107], ["Ga", 0.5, 0.5, 0.1107], ["Ga", 0.6667, 0.8333, 0.1107], ["Ga", 0.5, 0.0, 0.1107], ["Ga", 0.6667, 0.3333, 0.1107], ["Ga", 0.8333, 0.6667, 0.1107], ["Ga", 0.8333, 0.1667, 0.1107], ["N", 0.1667, 0.6667, 0.1243], ["N", 0.3333, 1.0, 0.1243], ["N", 0.1667, 0.1667, 0.1243], ["N", 0.3333, 0.5, 0.1243], ["N", 0.5, 0.8333, 0.1243], ["N", 0.5, 0.3333, 0.1243], ["N", 0.6667, 0.6667, 0.1243], ["N", 0.8333, 1.0, 0.1243], ["N", 0.6667, 0.1667, 0.1243], ["N", 0.8333, 0.5, 0.1243], ["N", 0.0, 0.8333, 0.1243], ["N", 1.0, 0.3333, 0.1243], ["Ga", 0.1667, 0.6667, 0.166], ["Ga", 0.3333, 1.0, 0.166], ["Ga", 0.1667, 0.1667, 0.166], ["Ga", 0.3333, 0.5, 0.166], ["Ga", 0.5, 0.8333, 0.166], ["Ga", 0.5, 0.3333, 0.166], ["Ga", 0.6667, 0.6667, 0.166], ["Ga", 0.8333, 1.0, 0.166], ["Ga", 0.6667, 0.1667, 0.166], ["Ga", 0.8333, 0.5, 0.166], ["Ga", 0.0, 0.8333, 0.166], ["Ga", 1.0, 0.3333, 0.166], ["N", 0.0, 0.5, 0.1796], ["N", 0.1667, 0.8333, 0.1796], ["N", 0.0, 0.0, 0.1796], ["N", 0.1667, 0.3333, 0.1796], ["N", 0.3333, 0.6667, 0.1796], ["N", 0.3333, 0.1667, 0.1796], ["N", 0.5, 0.5, 0.1796], ["N", 0.6667, 0.8333, 0.1796], ["N", 0.5, 0.0, 0.1796], ["N", 0.6667, 0.3333, 0.1796], ["N", 0.8333, 0.6667, 0.1796], ["N", 0.8333, 0.1667, 0.1796], ["Ga", 0.0, 0.5, 0.2213], ["Ga", 0.1667, 0.8333, 0.2213], ["Ga", 0.0, 0.0, 0.2213], ["Ga", 0.1667, 0.3333, 0.2213], ["Ga", 0.3333, 0.6667, 0.2213], ["Ga", 0.3333, 0.1667, 0.2213], ["Ga", 0.5, 0.5, 0.2213], ["Ga", 0.6667, 0.8333, 0.2213], ["Ga", 0.5, 0.0, 0.2213], ["Ga", 0.6667, 0.3333, 0.2213], ["Ga", 0.8333, 0.6667, 0.2213], ["Ga", 0.8333, 0.1667, 0.2213], ["N", 0.1667, 0.6667, 0.235], ["N", 0.3333, 1.0, 0.235], ["N", 0.1667, 0.1667, 0.235], ["N", 0.3333, 0.5, 0.235], ["N", 0.5, 0.8333, 0.235], ["N", 0.5, 0.3333, 0.235], ["N", 0.6667, 0.6667, 0.235], ["N", 0.8333, 1.0, 0.235], ["N", 0.6667, 0.1667, 0.235], ["N", 0.8333, 0.5, 0.235], ["N", 0.0, 0.8333, 0.235], ["N", 1.0, 0.3333, 0.235], ["H", 0.3333, 1.0, 0.2567], ["H", 0.1667, 0.1667, 0.2567], ["H", 0.3333, 0.5, 0.2567], ["H", 0.5, 0.8333, 0.2567], ["H", 0.6667, 0.6667, 0.2567], ["H", 0.6667, 0.1667, 0.2567], ["H", 0.8333, 0.5, 0.2567], ["H", 0.0, 0.8333, 0.2567], ["H", 1.0, 0.3333, 0.2567], ["Ga", 0.3428, 0.1339, 0.7404], ["Ga", 0.5508, 0.4466, 0.7686], ["O", 0.2455, 0.6275, 0.8553], ["O", 0.7138, 0.8495, 0.6334], ["O", 0.1301, 0.7286, 0.7338], ["O", 0.1445, 0.1669, 0.9155], ["Ga", 0.9314, 0.6197, 0.7361], ["Ga", 0.0819, 0.8615, 0.7845], ["O", 0.9369, 0.1559, 0.8391], ["Ga", 0.7846, 0.2931, 0.7146], ["O", 0.8201, 0.6543, 0.962], ["O", 0.9201, 0.0911, 0.78], ["O", 0.4689, 0.8731, 0.7612], ["O", 0.1788, 0.0394, 0.7652], ["O", 0.388, 0.0441, 0.8582], ["O", 0.5351, 0.099, 0.803], ["O", 0.4828, 0.8597, 0.6965], ["O", 0.176, 0.4005, 0.6352], ["O", 0.8181, 0.6126, 0.8326], ["O", 0.3378, 0.2114, 0.7068], ["O", 0.5364, 0.6013, 0.8535], ["O", 0.9788, 0.3882, 0.8619], ["O", 0.5089, 0.8564, 0.8746], ["Ga", 0.2758, 0.7547, 0.7588], ["O", 0.3642, 0.695, 0.639], ["O", 0.7402, 0.0399, 0.6761], ["Ga", 0.1788, 0.6741, 0.9467], ["O", 0.029, 0.2044, 0.673], ["Ga", 0.949, 0.7952, 0.8436], ["Ga", 0.3351, 0.5252, 0.6568], ["O", 0.8593, 0.4922, 0.9082], ["Ga", 0.1416, 0.445, 0.8392], ["O", 0.9853, 0.9107, 0.811], ["O", 0.3938, 0.7439, 0.8121], ["O", 0.5158, 0.3437, 0.8399], ["O", 0.6674, 0.9129, 0.8158], ["O", 0.6013, 0.1693, 0.6952], ["Ga", 0.6043, 0.7947, 0.8492], ["O", 0.8961, 0.088, 0.9005], ["O", 0.8294, 0.1584, 0.9596], ["Ga", 0.4091, 0.4666, 0.8809], ["Ga", 0.3333, 0.7032, 0.8884], ["O", 0.3295, 0.1738, 0.6418], ["Ga", 0.8828, 0.9274, 0.8884], ["O", 0.453, 0.4727, 0.9611], ["O", 0.6332, 0.7784, 0.9609], ["O", 0.3399, 0.1519, 0.9577], ["Ga", 0.1775, 0.0002, 0.6552], ["O", 0.7799, 0.7748, 0.9094], ["Ga", 0.8798, 0.0274, 0.6554], ["O", 0.3416, 0.9972, 0.6737], ["O", 0.3062, 0.5963, 0.7575], ["Ga", 0.4561, 0.2064, 0.6802], ["O", 0.9464, 0.6773, 0.7755], ["Ga", 0.8708, 0.9986, 0.8174], ["O", 0.5598, 0.1231, 0.9158], ["Ga", 0.8861, 0.5278, 0.8042], ["O", 0.584, 0.6686, 0.686], ["Ga", 0.2126, 0.9336, 0.8748], ["O", 0.7783, 0.6117, 0.636], ["Ga", 0.9974, 0.3378, 0.6532], ["O", 0.8224, 0.7043, 0.7256], ["Ga", 0.3068, 0.2857, 0.9369], ["O", 0.8006, 0.8604, 0.852], ["Ga", 0.365, 0.5747, 0.795], ["O", 0.8575, 0.1795, 0.6325], ["O", 0.692, 0.4461, 0.7892], ["O", 0.0077, 0.5435, 0.9627], ["O", 0.9308, 0.2596, 0.7267], ["O", 0.6838, 0.155, 0.7493], ["Ga", 0.0641, 0.6688, 0.659], ["O", 0.6603, 0.165, 0.8571], ["Ga", 0.2093, 0.7191, 0.8245], ["Ga", 0.3974, 0.8592, 0.6616], ["O", 0.3276, 0.659, 0.962], ["O", 0.1346, 0.8283, 0.6356], ["O", 0.5108, 0.5132, 0.7361], ["Ga", 0.0877, 0.1387, 0.7627], ["Ga", 0.6554, 0.257, 0.7791], ["O", 0.5141, 0.0218, 0.964], ["Ga", 0.8056, 0.8051, 0.9462], ["O", 0.7062, 0.3383, 0.9617], ["O", 0.2225, 0.7292, 0.6799], ["Ga", 0.3693, 0.0124, 0.9402], ["O", 0.2139, 0.8462, 0.9607], ["Ga", 0.4656, 0.6288, 0.9444], ["O", 0.5245, 0.5533, 0.7957], ["Ga", 0.9988, 0.4622, 0.8986], ["Ga", 0.522, 0.0313, 0.8819], ["Ga", 0.5245, 0.1884, 0.8364], ["O", 0.9854, 0.0523, 0.7279], ["O", 0.6882, 0.9317, 0.7315], ["O", 0.1594, 0.2865, 0.962], ["Ga", 0.0753, 0.2424, 0.8879], ["O", 0.2297, 0.8296, 0.7908], ["Ga", 0.6189, 0.5216, 0.8278], ["Ga", 0.6568, 0.866, 0.6942], ["O", 0.0617, 0.5505, 0.8129], ["Ga", 0.6849, 0.1529, 0.658], ["O", 0.2235, 0.4168, 0.8086], ["O", 0.3098, 0.9135, 0.9054], ["O", 0.0225, 0.009, 0.6365], ["Ga", 0.5213, 0.9241, 0.798], ["O", 0.0354, 0.3381, 0.9168], ["O", 0.1251, 0.7966, 0.8466], ["O", 0.9194, 0.608, 0.6838], ["Ga", 0.6486, 0.569, 0.7079], ["O", 0.4176, 0.6144, 0.9066], ["O", 0.0412, 0.9266, 0.8746], ["Ga", 0.8284, 0.0913, 0.7461], ["O", 0.9466, 0.9788, 0.9598], ["O", 0.671, 0.3042, 0.6378], ["O", 0.6176, 0.4236, 0.6839], ["Ga", 0.6663, 0.6806, 0.65], ["Ga", 0.5382, 0.9885, 0.7281], ["O", 0.1962, 0.302, 0.7417], ["O", 0.8509, 0.3353, 0.6763], ["O", 0.8269, 0.8711, 0.6803], ["Ga", 0.8361, 0.5099, 0.9447], ["Ga", 0.2272, 0.8662, 0.7043], ["O", 0.4324, 0.3669, 0.9078], ["O", 0.2234, 0.3724, 0.8669], ["Ga", 0.8344, 0.2452, 0.8402], ["O", 0.4886, 0.531, 0.637], ["O", 0.1656, 0.6343, 0.909], ["O", 0.8074, 0.3222, 0.8069], ["Ga", 0.9939, 0.166, 0.9393], ["O", 0.4855, 0.2576, 0.7633], ["O", 0.3588, 0.9792, 0.7318], ["O", 0.7987, 0.4366, 0.7363], ["Ga", 0.9358, 0.8822, 0.7094], ["Ga", 0.7777, 0.4631, 0.6622], ["O", 0.5302, 0.002, 0.637], ["O", 0.264, 0.4615, 0.6934], ["Ga", 0.0791, 0.2467, 0.7091], ["Ga", 0.6762, 0.1668, 0.9459], ["O", 0.0014, 0.5067, 0.6363], ["Ga", 0.3306, 0.489, 0.73], ["O", 0.0981, 0.9176, 0.6921]]}, "structure_after_r2scan": {"lattice_angstrom": [[9.567, 5.524, 0.0], [-9.567, 5.524, 0.0], [0.0, 0.0, 46.94]], "sites_fractional": [["Ga", 0.0057, 0.5068, 0.5966], ["Ga", 0.1666, 0.838, 0.5966], ["Ga", 0.0042, 0.0039, 0.5979], ["Ga", 0.1713, 0.3423, 0.5974], ["Ga", 0.3411, 0.6741, 0.5995], ["Ga", 0.3367, 0.1738, 0.6006], ["Ga", 0.5004, 0.5041, 0.5981], ["Ga", 0.6728, 0.8383, 0.5971], ["Ga", 0.5051, 0.0032, 0.598], ["Ga", 0.6693, 0.3322, 0.598], ["Ga", 0.8278, 0.6622, 0.5967], ["Ga", 0.8394, 0.1722, 0.5939], ["N", 0.174, 0.6737, 0.5846], ["N", 0.3369, 0.0057, 0.5852], ["N", 0.171, 0.1739, 0.5846], ["N", 0.3372, 0.5072, 0.5839], ["N", 0.5045, 0.8372, 0.5842], ["N", 0.5036, 0.3375, 0.5856], ["N", 0.6652, 0.6676, 0.5831], ["N", 0.8393, 0.0045, 0.5832], ["N", 0.6687, 0.1677, 0.5831], ["N", 0.8356, 0.4993, 0.5836], ["N", 0.9964, 0.8326, 0.5841], ["N", 0.0061, 0.3417, 0.5828], ["Ga", 0.1684, 0.6678, 0.5427], ["Ga", 0.3344, 0.0016, 0.5432], ["Ga", 0.1676, 0.1679, 0.543], ["Ga", 0.3341, 0.5014, 0.5426], ["Ga", 0.5004, 0.8336, 0.5428], ["Ga", 0.5001, 0.3338, 0.5434], ["Ga", 0.666, 0.6665, 0.5422], ["Ga", 0.8342, 0.9998, 0.5421], ["Ga", 0.6662, 0.1665, 0.542], ["Ga", 0.8333, 0.4996, 0.5423], ["Ga", 0.9989, 0.8331, 0.5425], ["Ga", 0.0016, 0.335, 0.5418], ["N", 0.0, 0.5, 0.5288], ["N", 0.1667, 0.8333, 0.5288], ["N", 0.0, 0.0, 0.5288], ["N", 0.1667, 0.3333, 0.5288], ["N", 0.3333, 0.6667, 0.5288], ["N", 0.3333, 0.1667, 0.5288], ["N", 0.5, 0.5, 0.5288], ["N", 0.6667, 0.8333, 0.5288], ["N", 0.5, 0.0, 0.5288], ["N", 0.6667, 0.3333, 0.5288], ["N", 0.8333, 0.6667, 0.5288], ["N", 0.8333, 0.1667, 0.5288], ["Ga", 0.0, 0.5, 0.4871], ["Ga", 0.1667, 0.8333, 0.4871], ["Ga", 0.0, 0.0, 0.4871], ["Ga", 0.1667, 0.3333, 0.4871], ["Ga", 0.3333, 0.6667, 0.4871], ["Ga", 0.3333, 0.1667, 0.4871], ["Ga", 0.5, 0.5, 0.4871], ["Ga", 0.6667, 0.8333, 0.4871], ["Ga", 0.5, 0.0, 0.4871], ["Ga", 0.6667, 0.3333, 0.4871], ["Ga", 0.8333, 0.6667, 0.4871], ["Ga", 0.8333, 0.1667, 0.4871], ["N", 0.1667, 0.6667, 0.4734], ["N", 0.3333, 1.0, 0.4734], ["N", 0.1667, 0.1667, 0.4734], ["N", 0.3333, 0.5, 0.4734], ["N", 0.5, 0.8333, 0.4734], ["N", 0.5, 0.3333, 0.4734], ["N", 0.6667, 0.6667, 0.4734], ["N", 0.8333, 1.0, 0.4734], ["N", 0.6667, 0.1667, 0.4734], ["N", 0.8333, 0.5, 0.4734], ["N", 0.0, 0.8333, 0.4734], ["N", 1.0, 0.3333, 0.4734], ["Ga", 0.1667, 0.6667, 0.4317], ["Ga", 0.3333, 1.0, 0.4317], ["Ga", 0.1667, 0.1667, 0.4317], ["Ga", 0.3333, 0.5, 0.4317], ["Ga", 0.5, 0.8333, 0.4317], ["Ga", 0.5, 0.3333, 0.4317], ["Ga", 0.6667, 0.6667, 0.4317], ["Ga", 0.8333, 1.0, 0.4317], ["Ga", 0.6667, 0.1667, 0.4317], ["Ga", 0.8333, 0.5, 0.4317], ["Ga", 0.0, 0.8333, 0.4317], ["Ga", 1.0, 0.3333, 0.4317], ["N", 0.0, 0.5, 0.4181], ["N", 0.1667, 0.8333, 0.4181], ["N", 0.0, 0.0, 0.4181], ["N", 0.1667, 0.3333, 0.4181], ["N", 0.3333, 0.6667, 0.4181], ["N", 0.3333, 0.1667, 0.4181], ["N", 0.5, 0.5, 0.4181], ["N", 0.6667, 0.8333, 0.4181], ["N", 0.5, 0.0, 0.4181], ["N", 0.6667, 0.3333, 0.4181], ["N", 0.8333, 0.6667, 0.4181], ["N", 0.8333, 0.1667, 0.4181], ["Ga", 0.0, 0.5, 0.3764], ["Ga", 0.1667, 0.8333, 0.3764], ["Ga", 0.0, 0.0, 0.3764], ["Ga", 0.1667, 0.3333, 0.3764], ["Ga", 0.3333, 0.6667, 0.3764], ["Ga", 0.3333, 0.1667, 0.3764], ["Ga", 0.5, 0.5, 0.3764], ["Ga", 0.6667, 0.8333, 0.3764], ["Ga", 0.5, 0.0, 0.3764], ["Ga", 0.6667, 0.3333, 0.3764], ["Ga", 0.8333, 0.6667, 0.3764], ["Ga", 0.8333, 0.1667, 0.3764], ["N", 0.1667, 0.6667, 0.3628], ["N", 0.3333, 1.0, 0.3628], ["N", 0.1667, 0.1667, 0.3628], ["N", 0.3333, 0.5, 0.3628], ["N", 0.5, 0.8333, 0.3628], ["N", 0.5, 0.3333, 0.3628], ["N", 0.6667, 0.6667, 0.3628], ["N", 0.8333, 1.0, 0.3628], ["N", 0.6667, 0.1667, 0.3628], ["N", 0.8333, 0.5, 0.3628], ["N", 0.0, 0.8333, 0.3628], ["N", 1.0, 0.3333, 0.3628], ["H", 0.3333, 1.0, 0.3411], ["H", 0.1667, 0.1667, 0.3411], ["H", 0.3333, 0.5, 0.3411], ["H", 0.5, 0.8333, 0.3411], ["H", 0.6667, 0.6667, 0.3411], ["H", 0.6667, 0.1667, 0.3411], ["H", 0.8333, 0.5, 0.3411], ["H", 0.0, 0.8333, 0.3411], ["H", 1.0, 0.3333, 0.3411], ["Ga", 0.9978, 0.4987, 0.0017], ["Ga", 0.1694, 0.8348, 0.9997], ["Ga", 0.9938, 0.9958, 0.9982], ["Ga", 0.1658, 0.3272, 0.9984], ["Ga", 0.3296, 0.6617, 0.0023], ["Ga", 0.3308, 0.1615, 0.9973], ["Ga", 0.494, 0.4942, 0.9994], ["Ga", 0.6584, 0.8258, 0.0004], ["Ga", 0.4981, 0.9969, 0.0027], ["Ga", 0.6658, 0.3302, 0.0015], ["Ga", 0.83, 0.6616, 0.0022], ["Ga", 0.8314, 0.1625, 0.9995], ["N", 0.165, 0.6667, 0.0143], ["N", 0.332, 0.0001, 0.014], ["N", 0.1639, 0.1587, 0.0127], ["N", 0.3276, 0.4938, 0.0143], ["N", 0.4964, 0.8291, 0.0146], ["N", 0.4963, 0.3281, 0.0126], ["N", 0.6618, 0.6608, 0.0142], ["N", 0.8273, 0.9943, 0.0133], ["N", 0.6676, 0.1646, 0.0145], ["N", 0.831, 0.4967, 0.015], ["N", 0.9999, 0.8319, 0.0126], ["N", 0.9993, 0.3304, 0.0126], ["Ga", 0.1666, 0.6673, 0.0557], ["Ga", 0.3327, 0.0008, 0.0553], ["Ga", 0.1666, 0.1654, 0.0544], ["Ga", 0.3322, 0.4984, 0.0554], ["Ga", 0.5001, 0.8328, 0.0559], ["Ga", 0.4987, 0.3323, 0.0547], ["Ga", 0.6654, 0.6656, 0.0555], ["Ga", 0.8327, 0.9994, 0.0549], ["Ga", 0.6677, 0.1668, 0.0557], ["Ga", 0.833, 0.4996, 0.0561], ["Ga", 0.0007, 0.8342, 0.0548], ["Ga", 0.0005, 0.3326, 0.0547], ["N", 0.0, 0.5, 0.069], ["N", 0.1667, 0.8333, 0.069], ["N", 0.0, 0.0, 0.069], ["N", 0.1667, 0.3333, 0.069], ["N", 0.3333, 0.6667, 0.069], ["N", 0.3333, 0.1667, 0.069], ["N", 0.5, 0.5, 0.069], ["N", 0.6667, 0.8333, 0.069], ["N", 0.5, 0.0, 0.069], ["N", 0.6667, 0.3333, 0.069], ["N", 0.8333, 0.6667, 0.069], ["N", 0.8333, 0.1667, 0.069], ["Ga", 0.0, 0.5, 0.1107], ["Ga", 0.1667, 0.8333, 0.1107], ["Ga", 0.0, 0.0, 0.1107], ["Ga", 0.1667, 0.3333, 0.1107], ["Ga", 0.3333, 0.6667, 0.1107], ["Ga", 0.3333, 0.1667, 0.1107], ["Ga", 0.5, 0.5, 0.1107], ["Ga", 0.6667, 0.8333, 0.1107], ["Ga", 0.5, 0.0, 0.1107], ["Ga", 0.6667, 0.3333, 0.1107], ["Ga", 0.8333, 0.6667, 0.1107], ["Ga", 0.8333, 0.1667, 0.1107], ["N", 0.1667, 0.6667, 0.1243], ["N", 0.3333, 1.0, 0.1243], ["N", 0.1667, 0.1667, 0.1243], ["N", 0.3333, 0.5, 0.1243], ["N", 0.5, 0.8333, 0.1243], ["N", 0.5, 0.3333, 0.1243], ["N", 0.6667, 0.6667, 0.1243], ["N", 0.8333, 1.0, 0.1243], ["N", 0.6667, 0.1667, 0.1243], ["N", 0.8333, 0.5, 0.1243], ["N", 0.0, 0.8333, 0.1243], ["N", 1.0, 0.3333, 0.1243], ["Ga", 0.1667, 0.6667, 0.166], ["Ga", 0.3333, 1.0, 0.166], ["Ga", 0.1667, 0.1667, 0.166], ["Ga", 0.3333, 0.5, 0.166], ["Ga", 0.5, 0.8333, 0.166], ["Ga", 0.5, 0.3333, 0.166], ["Ga", 0.6667, 0.6667, 0.166], ["Ga", 0.8333, 1.0, 0.166], ["Ga", 0.6667, 0.1667, 0.166], ["Ga", 0.8333, 0.5, 0.166], ["Ga", 0.0, 0.8333, 0.166], ["Ga", 1.0, 0.3333, 0.166], ["N", 0.0, 0.5, 0.1796], ["N", 0.1667, 0.8333, 0.1796], ["N", 0.0, 0.0, 0.1796], ["N", 0.1667, 0.3333, 0.1796], ["N", 0.3333, 0.6667, 0.1796], ["N", 0.3333, 0.1667, 0.1796], ["N", 0.5, 0.5, 0.1796], ["N", 0.6667, 0.8333, 0.1796], ["N", 0.5, 0.0, 0.1796], ["N", 0.6667, 0.3333, 0.1796], ["N", 0.8333, 0.6667, 0.1796], ["N", 0.8333, 0.1667, 0.1796], ["Ga", 0.0, 0.5, 0.2213], ["Ga", 0.1667, 0.8333, 0.2213], ["Ga", 0.0, 0.0, 0.2213], ["Ga", 0.1667, 0.3333, 0.2213], ["Ga", 0.3333, 0.6667, 0.2213], ["Ga", 0.3333, 0.1667, 0.2213], ["Ga", 0.5, 0.5, 0.2213], ["Ga", 0.6667, 0.8333, 0.2213], ["Ga", 0.5, 0.0, 0.2213], ["Ga", 0.6667, 0.3333, 0.2213], ["Ga", 0.8333, 0.6667, 0.2213], ["Ga", 0.8333, 0.1667, 0.2213], ["N", 0.1667, 0.6667, 0.235], ["N", 0.3333, 1.0, 0.235], ["N", 0.1667, 0.1667, 0.235], ["N", 0.3333, 0.5, 0.235], ["N", 0.5, 0.8333, 0.235], ["N", 0.5, 0.3333, 0.235], ["N", 0.6667, 0.6667, 0.235], ["N", 0.8333, 1.0, 0.235], ["N", 0.6667, 0.1667, 0.235], ["N", 0.8333, 0.5, 0.235], ["N", 0.0, 0.8333, 0.235], ["N", 1.0, 0.3333, 0.235], ["H", 0.3333, 1.0, 0.2567], ["H", 0.1667, 0.1667, 0.2567], ["H", 0.3333, 0.5, 0.2567], ["H", 0.5, 0.8333, 0.2567], ["H", 0.6667, 0.6667, 0.2567], ["H", 0.6667, 0.1667, 0.2567], ["H", 0.8333, 0.5, 0.2567], ["H", 0.0, 0.8333, 0.2567], ["H", 1.0, 0.3333, 0.2567], ["Ga", 0.3622, 0.1411, 0.7455], ["Ga", 0.5787, 0.4616, 0.7706], ["O", 0.2543, 0.6574, 0.8562], ["O", 0.7135, 0.8396, 0.6347], ["O", 0.1475, 0.7396, 0.7348], ["O", 0.1406, 0.1646, 0.9123], ["Ga", 0.9545, 0.6501, 0.7431], ["Ga", 0.1149, 0.8876, 0.7913], ["O", 0.9515, 0.1695, 0.8459], ["Ga", 0.8028, 0.3176, 0.7158], ["O", 0.8164, 0.6515, 0.9627], ["O", 0.9477, 0.1252, 0.7826], ["O", 0.5001, 0.893, 0.761], ["O", 0.199, 0.0576, 0.7696], ["O", 0.3919, 0.063, 0.8604], ["O", 0.544, 0.1082, 0.805], ["O", 0.4959, 0.8597, 0.6974], ["O", 0.1769, 0.4036, 0.6352], ["O", 0.8199, 0.6181, 0.8341], ["O", 0.3577, 0.2205, 0.7122], ["O", 0.5339, 0.6135, 0.8552], ["O", 0.983, 0.4153, 0.8614], ["O", 0.5159, 0.8722, 0.8745], ["Ga", 0.3063, 0.7787, 0.7569], ["O", 0.3647, 0.6959, 0.6398], ["O", 0.7414, 0.0399, 0.6743], ["Ga", 0.172, 0.6692, 0.9475], ["O", 0.0368, 0.2229, 0.6755], ["Ga", 0.9425, 0.8041, 0.8431], ["Ga", 0.3342, 0.5244, 0.6567], ["O", 0.8444, 0.4758, 0.9091], ["Ga", 0.1525, 0.47, 0.8402], ["O", 0.9951, 0.9335, 0.8129], ["O", 0.4374, 0.7627, 0.8152], ["O", 0.5285, 0.355, 0.8348], ["O", 0.6948, 0.9537, 0.8172], ["O", 0.6196, 0.1724, 0.7003], ["Ga", 0.5963, 0.8077, 0.8467], ["O", 0.8815, 0.0667, 0.9025], ["O", 0.8244, 0.1566, 0.9594], ["Ga", 0.3989, 0.4879, 0.8827], ["Ga", 0.3313, 0.7319, 0.8907], ["O", 0.3269, 0.1772, 0.6394], ["Ga", 0.8682, 0.9083, 0.8896], ["O", 0.4508, 0.476, 0.9614], ["O", 0.6312, 0.7806, 0.9612], ["O", 0.3337, 0.1488, 0.9566], ["Ga", 0.1898, 0.0138, 0.6552], ["O", 0.7697, 0.7544, 0.9104], ["Ga", 0.8982, 0.0459, 0.6578], ["O", 0.3643, 0.0181, 0.6754], ["O", 0.342, 0.6188, 0.7575], ["Ga", 0.4791, 0.2174, 0.6867], ["O", 0.977, 0.7052, 0.7813], ["Ga", 0.8897, 0.0247, 0.8189], ["O", 0.5482, 0.1235, 0.917], ["Ga", 0.8981, 0.5376, 0.8074], ["O", 0.622, 0.6732, 0.6889], ["Ga", 0.2124, 0.9371, 0.8729], ["O", 0.7634, 0.5959, 0.6335], ["Ga", 0.0022, 0.3486, 0.6536], ["O", 0.8587, 0.7378, 0.7292], ["Ga", 0.2975, 0.2815, 0.9351], ["O", 0.7961, 0.8595, 0.8522], ["Ga", 0.39, 0.5912, 0.7952], ["O", 0.8672, 0.1894, 0.6328], ["O", 0.7367, 0.4642, 0.7834], ["O", 0.0012, 0.5399, 0.9631], ["O", 0.954, 0.2929, 0.7281], ["O", 0.7126, 0.1839, 0.7522], ["Ga", 0.0674, 0.6828, 0.6592], ["O", 0.6667, 0.181, 0.8599], ["Ga", 0.2257, 0.7359, 0.8237], ["Ga", 0.4089, 0.8637, 0.6629], ["O", 0.3225, 0.6576, 0.9626], ["O", 0.1458, 0.8419, 0.6358], ["O", 0.5454, 0.5234, 0.7368], ["Ga", 0.1131, 0.163, 0.7646], ["Ga", 0.6715, 0.267, 0.7824], ["O", 0.5103, 0.0173, 0.9641], ["Ga", 0.8007, 0.8007, 0.9466], ["O", 0.6999, 0.3358, 0.9624], ["O", 0.2279, 0.7451, 0.6802], ["Ga", 0.3662, 0.0076, 0.9401], ["O", 0.211, 0.845, 0.9602], ["Ga", 0.4629, 0.6312, 0.9446], ["O", 0.5504, 0.5701, 0.797], ["Ga", 0.9933, 0.4598, 0.8997], ["Ga", 0.5271, 0.0415, 0.8825], ["Ga", 0.5318, 0.1988, 0.8376], ["O", 0.0115, 0.0828, 0.7304], ["O", 0.7176, 0.9679, 0.7303], ["O", 0.1526, 0.2812, 0.9605], ["Ga", 0.061, 0.2307, 0.8845], ["O", 0.2651, 0.8469, 0.7908], ["Ga", 0.6222, 0.5403, 0.8323], ["Ga", 0.6752, 0.8715, 0.6951], ["O", 0.0773, 0.5646, 0.8132], ["Ga", 0.6936, 0.1565, 0.6568], ["O", 0.245, 0.4436, 0.8109], ["O", 0.3083, 0.9003, 0.9035], ["O", 0.0279, 0.0195, 0.637], ["Ga", 0.5431, 0.9429, 0.7977], ["O", 0.0162, 0.3202, 0.9141], ["O", 0.1375, 0.83, 0.8391], ["O", 0.9095, 0.6242, 0.6795], ["Ga", 0.6988, 0.5723, 0.7098], ["O", 0.4144, 0.6358, 0.9076], ["O", 0.0326, 0.9075, 0.8769], ["Ga", 0.8541, 0.1225, 0.7481], ["O", 0.944, 0.9748, 0.9595], ["O", 0.678, 0.3015, 0.6368], ["O", 0.6233, 0.4157, 0.6838], ["Ga", 0.6641, 0.6708, 0.6508], ["Ga", 0.5645, 0.0084, 0.727], ["O", 0.2205, 0.328, 0.7441], ["O", 0.8556, 0.3443, 0.6766], ["O", 0.8526, 0.8991, 0.6833], ["Ga", 0.8288, 0.5067, 0.9452], ["Ga", 0.2417, 0.8848, 0.705], ["O", 0.4267, 0.384, 0.908], ["O", 0.2174, 0.3886, 0.8684], ["Ga", 0.842, 0.2575, 0.8442], ["O", 0.4856, 0.5287, 0.6378], ["O", 0.1553, 0.628, 0.9101], ["O", 0.8176, 0.3312, 0.8111], ["Ga", 0.9856, 0.1577, 0.9374], ["O", 0.5023, 0.2693, 0.7679], ["O", 0.3736, 0.9847, 0.7338], ["O", 0.8105, 0.481, 0.7291], ["Ga", 0.9612, 0.9116, 0.7122], ["Ga", 0.7811, 0.4642, 0.6598], ["O", 0.5339, 0.0029, 0.637], ["O", 0.2819, 0.4701, 0.6951], ["Ga", 0.1045, 0.2811, 0.7108], ["Ga", 0.6711, 0.1662, 0.9464], ["O", 0.0072, 0.5173, 0.6366], ["Ga", 0.3684, 0.5052, 0.7306], ["O", 0.1164, 0.9387, 0.6926]]}, "definitions": "The barrier for holes is the channel's valence edge less the insulator's, and that for electrons is the insulator's conduction edge less the channel's. By our own rule, the glass's valence edge passes over one filled level for every 20 anions, which in oxides usually puts it 0.2 to 0.7 eV under the highest, and with nitrogen can put it further. Its conduction edge passes over up to as many empty levels that are spread over fewer than ten atoms.", "notes_on_the_results": {"known_limit": "Against 12 measured cases on GaN and SiC, ten of this method's conduction edges were within about 0.8 eV, as often high as low. MgO's was about 3 eV too low, and that of an oxide of Al and Ti 1.5 eV too high. So a change in the barrier for electrons between insulators was no better than predicting none. "}, "run_times": ["r²SCAN and HSE06 on the channel's crystal (4 atoms): 11 s on 16 vCPUs (Intel Xeon).", "melt, quench and vibrations of the glass with PET-MAD, 6 runs (125 atoms): 2,142 to 2,286 s each on 4 vCPUs (AMD EPYC).", "r²SCAN relaxation of the glass in the DFT code, 6 runs (125 atoms): 135 to 645 s each on 16 vCPUs (AMD EPYC, Intel Xeon).", "levels of the glass in the DFT code, once with HSE06 and twice with dielectric-dependent PBE0, 6 runs (125 atoms): 434 to 827 s each on 16 vCPUs (AMD EPYC).", "melt and quench of the insulator on the channel with PET-MAD, 10 runs (307 atoms): 1,399 to 2,267 s each on 16 vCPUs (AMD EPYC).", "r²SCAN relaxation of the stack in the DFT code, 10 runs (397 atoms): 241 to 685 s each on 16 vCPUs (AMD EPYC, Intel Xeon)."]}